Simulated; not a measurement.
{"formula": "Tl2AgCuF8", "space_group": "P-1", "property": "electric field gradients and quadrupole couplings", "method": {"name": "r²SCAN+U (U = 3 eV on Cu)", "program": "dft", "known_error": "In our tests on 74 crystals, none a known magnet or with a U, 83 quadrupole couplings lay typically 10% from the measured ones, but small ones can be far off, and in four salts with nearly degenerate d orbitals Fe's Mössbauer splittings were mostly 1.6 to 3 times too large."}, "notes": ["The gradients are for atoms at rest. Vzz is the tensor's principal value of largest size. A coupling is the size of eQVzz/h, for the isotope's tabulated quadrupole moment Q (Stone, IAEA, INDC(NDS)-0833, 2021). A site's number counts its element's sites in the structure's order.", "Spin–orbit coupling is left out, which can move the gradients at and beside Tl. In our tests it moved some heavy elements' by next to nothing, and Bi's in Bi₂Se₃ by over half.", "We haven't compared a gradient at Tl with measurement, so the known error doesn't cover it.", "The gradients are those of the magnetic state, whose order, uneven filling of the orbitals or slight distortion can give a site a gradient or an asymmetry that the structure's symmetry forbids. Where it makes a site's atoms differ, the largest is given. An NQR line leaves out the hyperfine field of that order, which would split it.", "The remaining notes are on the crystal's structure and ground state.", "r²SCAN+U can choose the wrong magnetic order, or give one to a crystal that really has none."], "caution": "Some of these results are doubtful; see the notes after them.", "structure": {"cell": {"a": 4.193, "b": 5.408, "c": 7.588, "alpha": 87.74, "beta": 88.11, "gamma": 86.68}, "sites": [["Tl", "2i", 0.4327, 0.4967, 0.2516], ["Ag", "1a", 0, 0, 0], ["Cu", "1b", 0, 0, 0.5], ["F", "2i", 0.0834, 0.344, 0.7419], ["F", "2i", 0.1409, 0.1485, 0.2873], ["F", "2i", 0.3582, 0.7496, 0.5006], ["F", "2i", 0.4389, 0.7344, 0.988]], "relaxed_in": "r²SCAN+U (U = 3 eV on Cu)", "starting_structure": "a calculated one from the Alexandria database"}, "values": {"sites": {"Tl": {"Vzz_1e21_V_per_m2": 8.13, "asymmetry": 0.72}, "Ag": {"Vzz_1e21_V_per_m2": -5.98, "asymmetry": 0.92}, "Cu": {"Vzz_1e21_V_per_m2": -15.9, "asymmetry": 0.22, "Vzz_axis": "at 88° to its shortest bond (to F)", "isotope": "63Cu", "quadrupole_coupling_size_MHz": 84.8, "highest_NQR_line_MHz": 42.7}, "F1": {"Vzz_1e21_V_per_m2": 11.9, "asymmetry": 0.27}, "F2": {"Vzz_1e21_V_per_m2": -9.5, "asymmetry": 0.98}, "F3": {"Vzz_1e21_V_per_m2": -8.95, "asymmetry": 0.52}, "F4": {"Vzz_1e21_V_per_m2": 8.25, "asymmetry": 0.72}}}, "ground_state": {"method": "r²SCAN+U", "program": "dft", "energy_above_hull_meV_per_atom": 74, "magnetic_order": "antiferromagnetic", "kind_of_order_is_decided_in_this_method": false}, "notes_on_the_results": {"notes": ["By Löwdin's projections, Cu's d orbitals hold 9.18 electrons, and dxy + dx²−y² − (dxz + dyz)/2 − dz² is −0.72, with z along the axis of Vzz. These counts move charge from anions to cations, so they compare only between sites with like neighbours, and to about 0.03 electron. A positive imbalance makes Vzz more positive, but uneven p orbitals, which aren't counted, often outweigh it.", "At Tl, Ag, F1, F2, F3 and F4, a coarser mesh of k-points may change the gradient by up to a quarter, or by 0.04 × 10²¹ V/m² where it is small.", "Where the asymmetry is near 1, Vzz's sign and axis say little.", "The remaining notes are on the crystal's structure and ground state.", "The magnetic order is undecided, since the lowest states are too close to rank with confidence.", "The electrons with a U may settle in several states, and this is the lowest that a search found in this cell.", "The crystal comes out as a metal with its U, which suits insulators: a U favours moments, and an order of charges or orbitals that would open a gap can be missed."]}, "run_times": {"this_property": ["r²SCAN+U single point with electric field gradients, 2 runs (24 atoms, spin-polarised): 1.7 min (300 k-points) and 12 min (630 k-points) on 16 vCPUs (Intel Xeon).", "r²SCAN+U single point (24 atoms, 280 k-points, spin-polarised): 2.9 min on 16 vCPUs (Intel Xeon).", "Together these used 4.5 vCPU-hours."]}}